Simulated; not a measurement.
{"formula": "Cu3Ga7", "space_group": "Im-3m", "property": "optical response and colour of a metal", "method": {"name": "r²SCAN", "program": "dft", "known_error": "In our tests on 21 metals, its reflectance near 633 nm missed the measured one by 4 percentage points in the median, but by 19 to 28 in copper, TiN and AuAl₂, and in an earlier test by 38 in VN."}, "notes": ["The spectrum is that of independent particles, without local fields or spin–orbit coupling. The free electrons' damping isn't calculated, but taken as 0.1 eV. The transitions between bands are smeared by 0.1 eV, and their lifetimes, which would smooth peaks and dips, are left out.", "A reflectance is a flat surface's at normal incidence, and the colour is that of its mirror reflection in daylight. They and ε are means over polarisations. The film is free-standing and has that mean ε, and the sunlight is AM1.5G. The sphere is far smaller than the wavelength, and a value for a range is a mean over photon energy. The dip is the lowest clear local minimum from 390 to 750 nm, and its place is only rough.", "r²SCAN puts the filled d bands of Cu too high, so any transitions from them begin too low, in a true metal by some tenths of an eV.", "The lowest plasmon is taken as the first energy at which ε₁ rises through zero with an ε₂ under 2, or under 5 if that zero is sharp. The strongest peak of energy loss can lie far higher. Over 8 eV ε₁ often grazes zero, so the plasmon can be many eV wide, and another zero could have counted. Its energy hasn't been tested against measurement."], "values": {"unscreened_plasma_energy_of_free_electrons_eV": 5.96, "lowest_plasmon_eV": 14.41, "interband_onset_eV": null, "reflectance_percent": {"450 nm": 78, "550 nm": 76, "633 nm": 77, "650 nm": 78}, "permittivity_at_633_nm": {"ε1": -25, "ε2": 26}, "dip_in_reflectance": {"wavelength_nm": 510, "reflectance_percent": 75}, "interband_ε2": {"0.5 eV": 182, "0.75 eV": 128, "1 eV": 91, "1.25 eV": 59, "1.5 eV": 43, "2 eV": 26, "3 eV": 12, "5 eV": 4.9}, "plasmonic_quality_−ε1/ε2_at_633_nm": 0.93, "colour_CIELAB": {"L*": 90, "a*": 1, "b*": -2, "C*": 2}, "sunlight_absorbed_by_an_opaque_piece_percent": 19, "daylight_through_a_10_nm_film_percent": 12, "absorption_of_a_small_sphere_in_water_um2_per_um3": {"400 to 700 nm": 7.1, "700 to 1350 nm": 1.7}, "mean_interband_ε2_from_800_to_2500_nm": 93}, "structure": {"cell": {"a": 8.583}, "sites": [["Cu", "12e", 0.3458, 0, 0], ["Ga", "12d", 0.25, 0, 0.5], ["Ga", "16f", 0.1652, 0.1652, 0.1652]], "relaxed_in": "r²SCAN", "starting_structure": "a calculated one from the Alexandria database"}, "ground_state": {"method": "r²SCAN", "program": "dft", "energy_above_hull_meV_per_atom": 84, "magnetic_order": "none"}, "notes_on_the_results": {"notes": ["With the transitions between bands, the lowest plasmon lies at 14.41 eV, where the mean ε₁ rises through zero and ε₂, with the free electrons' part, is 0.39.", "The mean ε₂ of the transitions between bands is already over 1 at 0.3 eV, the lowest energy that is looked at, so no onset is given. A clear window, in which it stays under 1 just above the plasmon, is looked for only where the plasmon lies under 5 eV.", "The absorption of a small sphere of it in water has no strong, clear peak between 0.5 and 5 eV, but rises to 82 μm² per μm³ by 5 eV. The sphere's plasmon needs ε₁ near −3.5 and a small ε₂."]}, "run_times": {"this_property": ["r²SCAN single point with independent-particle optics (20 atoms, 6×6×6 k-mesh, 245 bands, k·p interpolation between the k-points): 2.1 min on 4 vCPUs (Intel Xeon)."]}}